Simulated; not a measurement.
{"formula": "NaScW2O8", "space_group": "P2/c", "property": "spin–orbit splittings at the band edges", "method": {"name": "r²SCAN with spin–orbit coupling", "program": "dft", "known_error": "In our tests on 11 semiconductors with no atom heavier than tellurium, r²SCAN's split-off energies were typically 5% under the measured ones (in Carrier and Wei, arXiv:cond-mat/0403409), while its gaps are usually too narrow, and its spin splittings have had only one test against measurement (Sakano et al., arXiv:1205.3005)."}, "notes": ["The bands, and so the gap, were made self-consistent with spin–orbit coupling, with no atom moved.", "The crystal has an inversion, which with time reversal keeps every level twofold, so no band's spins are split.", "Coordinates of k are in the reciprocal axes of the conventional cell.", "The remaining notes are on the crystal's structure and ground state.", "In a wide-gap oxide of Ti, V, Nb, Ta, Mo or W, the gap in r²SCAN is typically 0 to 15% below the measured edge of absorption, by our tests."], "caution": "The crystal's structure or ground state is in some doubt; see the notes after the results.", "values": {"r²SCAN_gap_without_the_coupling_eV": 3.68, "r²SCAN_gap_with_the_coupling_eV": 3.66, "valence_top_at": "near k = (0.17, 0, −0.33)", "conduction_bottom_at": "Γ", "valence_spin_splitting_meV": 0, "valence_spin_splitting_coefficient_α_eV_Å": 0, "conduction_spin_splitting_meV": 0, "conduction_spin_splitting_coefficient_α_eV_Å": 0}, "structure": {"cell": {"a": 10.032, "b": 5.785, "c": 5.015, "beta": 91}, "sites": [["Na", "2e", 0, 0.1875, 0.25], ["Sc", "2f", 0.5, 0.1829, 0.25], ["W", "4g", 0.2569, 0.3186, 0.75], ["O", "4g", 0.1422, 0.125, 0.62], ["O", "4g", 0.1666, 0.4077, 0.0553], ["O", "4g", 0.3692, 0.3862, 0.4457], ["O", "4g", 0.3855, 0.1244, 0.9009]], "relaxed_in": "r²SCAN", "starting_structure": "a calculated one from the Materials Project"}, "ground_state": {"method": "r²SCAN", "program": "dft", "energy_above_hull_meV_per_atom": 7, "magnetic_order": "none"}, "notes_on_the_results": {"notes": ["Without the coupling, neither edge is a threefold level that lies clear of the other bands, so no split-off energy is given.", "The remaining notes are on the crystal's structure and ground state.", "The crystal lies 7 meV per atom above another structure of this formula, one built by analogy with a form of LiScW₂O₈, in space group C2/c."]}, "run_times": {"this_property": ["r²SCAN+SOC single point with band energies (24 atoms, 36 k-points, with a search for the band edges over many further k-points): 19 s on 16 vCPUs (Intel Xeon)."]}}